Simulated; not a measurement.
{"fragment": "cyclo[CH2CH2CH2CH2CH2]", "formula": "C5H10", "face": "C49-TiSi₂(021)", "about": "Part of a network of reactions for the thermal atomic layer deposition of TiSi2 on itself. The slab was cut from the crystal at rev-vdW-DF2's lattice (a = 3.537, b = 13.585, c = 3.572 Å), and is 8.6 Å thick, with its lowest 56% of atoms held and Si outermost. In rev-vdW-DF2 it had the lowest surface energy, by only 0.1%, of 34 endings of 9 low-index faces that aren't polar, each in its smallest cell, at chemical potentials midway between those of the film's equilibria with its two neighbouring solids. In rev-vdW-DF2's tests of this slab with Cl, CO and an adatom, a finer k-mesh than the energies' moved an energy of adsorption by up to 0.010 eV (0.7%), a wider cell (where the site was the same) by 0.01 eV (0.8%), and more held layers by 0.04 eV (3.3%), where the percentages are of those energies' mean size. By rev-vdW-DF2's static energies this ending would take up more Si even at the film's Si-poor limit, so a lone fragment here binds to a face that would probably be partly covered. The solid TiSi2 of a cycle's reactions is the usual form, against which this one's static energy is -0.015 eV an atom in rev-vdW-DF2. The film is taken to be this form of the crystal, though it may grow in another, or be amorphous.", "method": "Plane-wave PAW DFT. rev-vdW-DF2 made the structures and vibrations, from starts that learned potentials proposed, and r²SCAN+rVV10, optB88-vdW and RPBE are single points on those structures. optB88-vdW is close kin to rev-vdW-DF2, so their agreement shows little, and RPBE has no dispersion, so it binds large fragments too weakly. A star marks what is adsorbed. Each fragment is alone in its cell on a clean face, where a film that grows is crowded and rough. Energies are electronic, with no zero-point energy unless they say so. The slab is Ti30Si60, with its lowest 50 atoms held, in a cell of 1.36 nm² by 27.5 Å, with a dipole correction. Its k-mesh is 2×2 shifted for structures and 3×3 for energies, which are extrapolated from a Gaussian smearing of 0.2 eV. Each energy had a search for lower electronic states. rev-vdW-DF2's also tested for a magnet, and the other methods have spin only where it found one. Free molecules and solids were relaxed in rev-vdW-DF2 too, in cells and meshes of their own, and each method has one cutoff for them and the slab. Atoms count as bonded within 1.22 times the sum of their covalent radii plus 0.1 Å, and hollows of different stacking aren't told apart. Wavenumbers are with the slab held still, so by the reduced mass the stretch of a bond to one of its atoms is too low, by up to about half where that atom is much the lighter.", "search": "The learned potential PET-MAD relaxed 112 starts, which were made by docking it at random sites. It then tried 96 changes to the lowest. Another learned potential relaxed 144 more starts. DFT relaxed 5 of the proposed structures.", "known_errors": ["Against 9 binding energies of H, O and small molecules on Ru, Rh and Ir, derived from measurements, the mean absolute error was 0.33 eV (29% of the mean size) in rev-vdW-DF2, 0.49 (43%) in r²SCAN+rVV10, 0.33 (29%) in optB88-vdW and 0.29 (25%) in RPBE. In rev-vdW-DF2, all of them were too strong. RPBE's error is mostly that of NH₃ and two alkanes, which it binds too weakly or not at all. In rev-vdW-DF2, 7 differences between them of over 0.2 eV (0.61 on average) were 25% off, and 100% had the right sign. So rev-vdW-DF2 missed our pass mark (0.2 eV and 25%, with differences under 50% off and 85% right in sign). Trends between faces are barely tested. No measured case had a halogen, a precursor or a large ligand, or was on Mo or a compound.", "A random 75 early fragments were searched again, about three times as hard and from another seed. In rev-vdW-DF2 that found a state over 0.1 eV lower (3% of a mean formation energy) in 6 of them, by at most 0.8 eV. The larger ones among them had had about 50 to 65 starts on PET-MAD, where later ones have 112."], "adsorption_energy_eV": {"reaction": "cyclo[CH2CH2CH2CH2CH2](g) → cyclo[CH2CH2CH2CH2CH2]*", "rev-vdW-DF2": -0.38, "r²SCAN+rVV10": -0.39, "optB88-vdW": -0.48, "RPBE": 0.2, "range": "0.68 eV, 188% of their mean size (0.10 eV without RPBE)", "signs": "differ, but only by RPBE's"}, "formation_energy_eV": {"reaction": "5 CH4(g) → cyclo[CH2CH2CH2CH2CH2]* + 5 H2(g)", "rev-vdW-DF2": 3.07, "r²SCAN+rVV10": 3.54, "optB88-vdW": 3.0, "RPBE": 4.3, "range": "1.30 eV, 37% of their mean size (0.54 eV without RPBE)", "signs": "agree"}, "desorption": {"about": "Whole, by detailed balance with an ideal gas, assuming that every collision sticks with no barrier, on 15 sites a nm². It may react sooner. The adsorbate's atoms vibrate harmonically on a rigid slab, with imaginary modes and those under 50 cm⁻¹ raised to that, which understates the entropy of what is loosely bound.", "°C": [200, 300, 400], "rev-vdW-DF2_zero_point_change_on_adsorbing_eV": 0.0, "free_energy_of_adsorption_at_10_Pa_eV": {"rev-vdW-DF2": [0.76, 0.98, 1.2], "r²SCAN+rVV10": [0.75, 0.98, 1.2], "optB88-vdW": [0.66, 0.89, 1.11]}, "log10_rate_constant_per_s": {"rev-vdW-DF2": [12.0, 12.6, 12.9], "r²SCAN+rVV10": [12.0, 12.5, 12.9], "optB88-vdW": [11.0, 11.7, 12.2], "range": [1.0, 0.9, 0.7]}, "unbound_at_this_structure_or_too_weakly_bound_for_a_rate_in": ["RPBE"]}, "in_rev-vdW-DF2": {"bonded": "no bond to the slab", "bonds_to_the_slab_Å": "none, and the nearest contact is 3.12 Å", "own_bonds_Å": {"C1–C4": 1.56, "C4–C7": 1.55, "C7–C10": 1.53, "C1–C13": 1.54, "C10–C13": 1.53}, "bader_charge_e": -0.06, "bader_charges_e": {"C1": 0.03, "C4": 0.03, "C7": 0.03, "C10": 0.04, "C13": 0.04}, "work_function_eV": {"clean": 4.95, "with_it": 4.87}, "largest_move_of_a_slab_atom_Å": 0.02, "wavenumbers_cm-1": "32 40 49 54 64 75 86 263 534 601 741 797 843 871 885 893 939 970 1016 1029 1136 1163 1177 1195 1239 1263 1271 1286 1299 1301 1423 1432 1434 1436 1458 2880 2909 2925 2930 2945 2963 2970 2977 2980 2992", "structure_Å": "C1 0.00 0.00 3.54; H2 0.34 0.05 4.58; H3 0.90 -0.06 2.91; C4 -0.95 -1.22 3.34; H5 -0.97 -1.85 4.24; H6 -0.60 -1.87 2.51; C7 -2.34 -0.63 3.04; H8 -3.16 -1.21 3.49; H9 -2.52 -0.61 1.95; C10 -2.28 0.82 3.56; H11 -2.42 0.84 4.65; H12 -3.05 1.47 3.11; C13 -0.85 1.24 3.21; H14 -0.52 2.15 3.74; H15 -0.79 1.46 2.12"}, "run_times": ["a search for a fragment's poses with the learned potential PET-MAD (105 atoms): 781 s on 16 vCPUs (AMD EPYC).", "relaxations with a learned potential, and not DFT (105 atoms): 23 s on one shared H100.", "rev-vdW-DF2 relaxation of a slab, 6 runs (90 to 105 atoms): 52 to 625 s each on 16 vCPUs (AMD EPYC, Intel Xeon).", "rev-vdW-DF2 single point on a slab, with a search for lower electronic states, 3 runs (90 to 105 atoms): 22 to 345 s each on 16 vCPUs (AMD EPYC).", "r²SCAN+rVV10 single point on a slab, with a search for lower electronic states, 2 runs (90 to 105 atoms): 124 to 188 s each on 16 vCPUs (AMD EPYC).", "optB88-vdW single point on a slab, with a search for lower electronic states, 2 runs (90 to 105 atoms): 68 to 100 s each on 16 vCPUs (Intel Xeon).", "RPBE single point on a slab, with a search for lower electronic states, 2 runs (90 to 105 atoms): 38 to 48 s each on 16 vCPUs (AMD EPYC).", "rev-vdW-DF2 force constants of an adsorbate by finite differences in the DFT code, 3 runs (105 atoms): 456 to 553 s each on 16 vCPUs (AMD EPYC)."]}